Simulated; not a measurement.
{"formula": "Sn(CH3)2(SCN)2", "space_group": "Pmmn", "property": "refractive index and optical absorption", "method": {"name": "r²SCAN+rVV10 by independent particles, moved to HSE06's gap, without excitons, local fields, phonons or spin–orbit coupling", "program": "dft", "known_error": "In our tests on three crystals of molecules or rare-gas atoms the refractive index was 6 to 9% too high, partly because their relaxed cells are denser than the measured ones."}, "notes": ["Local fields, which are strong in a molecule or a molecular ion, would lower the index most along its bonds, and can halve the birefringence.", "The onsets rest on HSE06's gap, which is too narrow in such crystals, and leave out excitons, which lower a real edge and so take back much of that error, or reverse it. In our two tests, that gap lay 0.3 and 0.4 eV above the measured edge of absorption.", "Coordinates of k are in the reciprocal axes of the conventional cell.", "The remaining notes are on the crystal's structure and ground state.", "In a crystal of molecules, the gap in r²SCAN+rVV10 was typically 35 to 45% narrower than by G₀W₀ in our tests."], "structure": {"origin_choice": 2, "cell": {"a": 7.629, "b": 9.46, "c": 5.599}, "sites": [["Sn", "2a", 0.25, 0.25, 0.0573], ["C", "4e", 0.25, 0.0416, 0.5919], ["C", "4f", 0.5153, 0.25, 0.1633], ["N", "4e", 0.25, 0.0951, 0.7819], ["H", "4f", 0.5247, 0.25, 0.3573], ["H", "8g", 0.0751, 0.6549, 0.9097], ["S", "4e", 0.25, 0.535, 0.3363]], "relaxed_in": "r²SCAN+rVV10", "starting_structure": "a measured one from the Crystallography Open Database"}, "values": {"refractive_index_at_long_wavelengths": 1.85, "electronic_permittivity": 3.43, "refractive_index_at_589_nm": 1.9, "refractive_index_at_589_nm_by_polarisation": {"along a": 1.72, "along b": 1.81, "along c": 2.15}, "birefringence_at_long_wavelengths": 0.381, "birefringence_at_589_nm": 0.428, "abbe_number": 25, "onset_of_direct_absorption_at_1_per_μm_eV": 5.07, "onset_above_band_gap_eV": 0.14, "onset_of_direct_absorption_at_10_per_μm_eV": 5.16, "direct_absorption_at_589_nm_per_μm": 0, "efficiency_of_an_ideal_solar_cell_0.5_μm_thick_by_direct_absorption_percent": 0.0}, "ground_state": {"method": "r²SCAN+rVV10", "program": "dft", "energy_above_hull_meV_per_atom": 285, "magnetic_order": "none"}, "notes_on_the_results": {"notes": ["Every transition is moved up by 0.80 eV, which makes the least direct gap 4.99 eV, as in HSE06. The band gap in HSE06 is 4.94 eV, and without phonons nothing is absorbed between the two.", "The transition across r²SCAN+rVV10's least direct gap, at the zone-boundary point k = (0, 0, 0.5), is forbidden or nearly so: its Kane energy 2|p|²/m is under 0.01 eV. The first transition at that point whose mean Kane energy is 1 eV or more lies 0.23 eV higher.", "Some polarisation reaches 1 per μm at 5.04 eV, and at 5.24 eV all of them do, a spread of 0.19 eV. By axis, it is first reached at 5.24 eV along a, 5.04 eV along b and 5.09 eV along c.", "Up to 12 eV, the mean ε₂, smoothed by 0.1 eV, has peaks of 8.6 at 6.3 eV and 3.0 at 7.7 eV."]}, "run_times": {"this_property": ["HSE06 single point with band energies (30 atoms, 18 k-points, bands at 7 k-points): 19 s on 16 vCPUs (Intel Xeon).", "r²SCAN+rVV10 single point with independent-particle optics (30 atoms, 54 k-points, 146 bands, k·p interpolation between the k-points): 34 s on 16 vCPUs (Intel Xeon).", "r²SCAN+rVV10 single point with independent-particle optics (30 atoms, 54 k-points, 1 k-point for the optics, 51 empty bands): 17 s on 16 vCPUs (Intel Xeon).", "Together these used 19 vCPU-minutes."]}}